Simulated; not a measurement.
{"formula": "FeI2", "space_group": "P-3m1", "property": "relaxed structure and ground state", "method": {"name": "revPBE", "program": "dft", "in_general": "The crystal is relaxed with density functional theory in a plane-wave PAW code, using revPBE, a GGA functional, with spin. DFT starts from a learned potential's guess (PET-MAD or PET-OMat) where that lies near the starting structure, and from the starting structure too where the guess goes far. A few collinear magnetic orders are tried wherever a moment survives, and the relaxation keeps the starting symmetry unless such an order lowers it. All this is at 0 K, for perfectly ordered crystals, without zero-point energy, spin–orbit coupling, a Hubbard U or long-range dispersion forces.", "caveats": ["The ground state's runs didn't search the filling of the open d or f shell, so a state of lower energy, perhaps with a gap, may have been missed."]}, "caution": "Some of these results are doubtful; see the notes after them.", "structure": {"cell": {"a": 4.089, "c": 9.472}, "sites": [["Fe", "1a", 0, 0, 0], ["I", "2d", "1/3", "2/3", 0.1705]], "relaxed_in": "revPBE", "starting_structure": "a calculated one from the Materials Project", "before_relaxation": {"space_group": "P-3m1", "cell": {"a": 4.038, "c": 7.041}, "sites": [["Fe", "1a", 0, 0, 0], ["I", "2d", "1/3", "2/3", 0.2272]]}}, "values": {"volume_Å3_per_atom": 45.71, "density_g_per_cm3": 3.75, "formation_energy_eV_per_atom": -0.108, "band_gap_eV": 0.0, "magnetic_order": "ferromagnetic", "net_spin_moment_μB_per_formula_unit": 4.0, "largest_atomic_spin_moment_μB": 3.48}, "measured": ["Measured at an unlisted temperature: a = 4.040 Å and c = 6.750 Å (Wyckoff, Crystal Structures, volume 1, 1963; COD 9009103). The relaxed volume is 43.8% larger. Only the cell is compared, since that entry's coordinates are uncertain."], "notes_on_the_results": {"notes": ["Relaxed FeI₂: space group P-3m1, 3 atoms in the primitive cell, 45.71 Å³ per atom, 3.75 g/cm³", "Neighbours: Fe has 6 I at 2.86 Å [FeI₆ octahedron]. I has 3 Fe at 2.86 Å.", "The strongest bonds, judged by their lengths, form layers, and the shortest contact between those is I–I at 6.67 Å.", "DFT ends in this structure from a learned potential's guess, which lay near the starting structure.", "Formation energy: −0.108 eV per atom, from ferromagnetic bcc Fe (space group Im-3m) and solid I₂ (space group Cmce).", "Magnetism: undecided, since the lowest states are too close to rank with confidence. One has opposed spins and no net moment, and the results here are for another, which is ferromagnetic, with a net moment of 4.00 μB per formula unit (μ₀M = 0.340 T). The moments within atomic spheres, whose radii are about 0.4 of each atom's shortest bond and so grow with it, are Fe 3.48, I 0.15 μB.", "This is the lowest state found from 15 collinear starts. On the structure relaxed from parallel spins, rougher runs with fewer k-points give the states these energies in meV per Fe, by the share of Fe–Fe pairs that are opposed: none at 4.09 Å, none at 7.08 Å and all at 9.43 Å, −0.1; none at 4.09 Å, none at 7.08 Å and half at 9.43 Å, 0.0; parallel, 0; 2/3 at 4.09 Å, 1/3 at 7.08 Å and all at 9.43 Å, +10.5. With each relaxed and with the full k-points, the best other state lies within 0.1 meV per Fe of it. The list leaves out further states, from +13.7 up.", "The Fe ions lie on a symmetry axis with their d level partly filled. Uniform strains that split it led to no clearly lower state, but no run started from a Jahn–Teller distortion that alternates from ion to ion. So revPBE could have missed a gap that needs such a distortion, or an order of the orbitals or charges.", "Band gap (revPBE): none, so it is a metal. The density of states at the Fermi level, averaged over about 0.1 eV, is 1.07 per eV per atom. Its spin polarisation is 100%, in favour of the minority spin. It is a half-metal: the majority spin has a gap of 2.96 eV, with the Fermi level 0.53 eV above the gap's lower edge."], "on_the_method": {"caveats": ["Its layers, chains or molecules are all but unbound in this functional, so its volume probably depends on where the relaxation stopped."]}}, "run_times": {"this_calculation": ["revPBE single point, 23 runs: from 1 s (3 atoms, 144 k-points, light settings) to 73 s (12 atoms, 48 k-points, spin-polarised, light settings) on 4 vCPUs, summing to 5.5 min.", "revPBE relaxation, 2 runs (3 atoms, spin-polarised): 22 s (324 k-points, 2 steps) and 3.4 min (405 k-points, 21 steps) on 4 vCPUs (Intel Xeon).", "revPBE relaxation, 5 runs (spin-polarised): from 20 s (3 atoms, 1,792 k-points, 3 steps) to 2.4 min (6 atoms, 972 k-points, 3 steps) on 16 vCPUs, summing to 5.2 min.", "revPBE single point with band energies, 2 runs (3 atoms, 1,944 k-points, spin-polarised): 49 s (bands at 206 k-points) and 50 s (bands at 36 k-points) on 4 vCPUs (Intel Xeon).", "Together these used 2.1 vCPU-hours."]}}